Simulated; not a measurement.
{"formula": "SrPdTeO6", "space_group": "P312", "property": "large polarons", "method": {"name": "r²SCAN, by Fröhlich's model and Feynman's solution of it, from the band masses, the Born charges and the vibrations at Γ", "program": "dft", "known_error": "In our tests on six simple semiconductors and halides, the electrons' coupling lay within 20% of the value that follows from measurements in five (listed by Devreese, arXiv:cond-mat/0004497) and was half of it in CuCl (whose measured phonon we took from memory), and holes, edges of d or f bands and compounds of Pb, Bi or Po weren't tested."}, "notes": ["Spin–orbit coupling is left out. Where an edge is made of the levels of Te, other than s levels, it can change that carrier's mass severalfold, and the other values change with the mass.", "Masses are in electron masses, at the polar phonons' energy from each band edge, and α is the Fröhlich coupling. The model leaves out short-range forces, which can trap a carrier whatever its α.", "Here k is in the reciprocal vectors of the cell that is given.", "The remaining notes are on the crystal's structure and ground state.", "In our tests on compounds of Rh, Ir, Pd, Pt or Au with oxygen or a halogen, the gap in r²SCAN was typically 30 to 50% narrower than HSE06's, which may itself be too wide."], "caution": "Some of these results are doubtful; see the notes after them.", "structure": {"cell": {"a": 5.193, "c": 5.425}, "sites": [["Sr", "1a", 0, 0, 0], ["Pd", "1d", "1/3", "2/3", 0.5], ["Te", "1f", "2/3", "1/3", 0.5], ["O", "6l", 0.3756, 0.0094, 0.7004]], "relaxed_in": "r²SCAN", "starting_structure": "a calculated one, made by putting other elements into a structure from the Materials Project or the Crystallography Open Database and relaxing it with the learned potential PET-OMat"}, "values": {"electron_frohlich_coupling": 3.52, "electron_polaron_binding_meV": 177, "electron_polaron_mass_m_e": 6.1, "hole_frohlich_coupling": 4.2, "hole_polaron_binding_meV": 218, "hole_polaron_mass_m_e": 13, "mean_longitudinal_polar_phonon_meV": 49}, "ground_state": {"method": "r²SCAN", "program": "dft", "energy_above_hull_meV_per_atom": 0, "magnetic_order": "none"}, "notes_on_the_results": {"notes": ["ε∞ is 4.46 and ε₀ is 9.54, and 1/ε∞ − 1/ε₀, as a mean over directions, is 0.122. The longitudinal polar modes that screen most lie between 19 and 86 meV. One mean stands for them only roughly.", "Electrons, at a point near k = (0.66, −0.33, 0.18): the conductivity mass is 2.7, and α uses ⟨√m⟩² = 2.5. Summed over the polar modes, α is 3.52, and with a mean phonon of 48 meV the length √(ħ/2mω) is 5.6 Å. The polaron is bound by 177 meV, and its mass is 6.1. So heavy a carrier, with so short a length, may really be a small polaron, which this model doesn't describe.", "Holes, at a point near k = (0.33, 0.33, 0.02): the conductivity mass is 4.5, and α uses ⟨√m⟩² = 3.9. Summed over the polar modes, α is 4.20, and with a mean phonon of 49 meV the length √(ħ/2mω) is 4.5 Å. The polaron is bound by 218 meV, and its mass is 13. So heavy a carrier, with so short a length, may really be a small polaron, which this model doesn't describe.", "Each band within 0.12 eV of an edge is calculated out to 0.4 Å⁻¹ from it, and interpolated smoothly between the calculated directions. The conductivity mass is from the carriers' mean squared speed in those bands, by Boltzmann's weights. Their kT is set to two fifths of the phonons' energy, so that a parabolic band's current would be carried at that energy.", "For the coupling and the range of masses, a band is taken as a parabola in each direction, which understates α and the polaron's mass where it flattens further out. Where it doesn't reach the phonons' energy, the parabola is fitted where it comes nearest to that, and is rough. In the coupling, a split-off band counts by its Boltzmann factor at 300 K, or is left out if it's over 0.04 eV away and flat in some direction. A polaron's mass is the conductivity mass times the factor that Feynman's whole solution gives for the ellipsoid that best fits its band."]}, "run_times": {"this_property": ["r²SCAN DFPT Γ-point phonons, permittivity and Born charges with their ground state (9 atoms, 150 k-points, further k-points of its own for the field's response): 21 s on 16 vCPUs (AMD EPYC).", "r²SCAN single point with band energies, 4 runs (9 atoms, 81 k-points): from 5 s (bands at 1 k-point) to 19 s (bands at 196 k-points) on 4 vCPUs (AMD EPYC), summing to 50 s.", "Together these used 8.9 vCPU-minutes."]}}